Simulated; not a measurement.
{"formula": "Mn2Zn5Ga", "space_group": "Pbam", "property": "relaxed structure and formation energy", "method": {"name": "r²SCAN", "program": "dft", "known_error": "On magnetic metals in our tests, it missed measured formation enthalpies by 0.08 eV per atom and volumes by 2% on average. Its competing phases and elements may have used any of our builds. Put on one zero, their energies agreed within 0.13 meV per atom in nine of ten, but about one magnetic run in fifty ended in another state."}, "notes": ["A learned potential took the relaxation's first steps, and DFT finished it. No distortion of lower symmetry was looked for, except any that an order of spins or orbitals brings, so the crystal may be unstable against one.", "The hull is built from a list of measured and predicted phases of these elements, in the same method. Most of those were relaxed by a learned potential and then loosely by DFT, which in a few left the potential's cell as it was.", "In our tests the cohesive energies of 22 transition metals missed by 0.4 eV per atom on average, and a compound carries its elements' errors in proportion.", "The states at the Fermi level are averaged over about 0.1 eV.", "A label such as Zn1 counts that element's sites, in the structure's order.", "The formation energy is relative to antiferromagnetic δ-Mn (lower in r²SCAN than its usual form), hcp Zn and α-Ga.", "Our list of phases has no other structure of this formula, so none was compared.", "r²SCAN can give a metal moments that are too large, or that the real one lacks, and can choose the wrong order."], "caution": "Some of these results are doubtful; see the notes after them.", "structure": {"cell": {"a": 5.498, "b": 10.743, "c": 3.79}, "sites": [["Mn", "4g", 0.2392, 0.3752, 0], ["Zn", "2b", 0, 0, 0.5], ["Zn", "4g", 0.2382, 0.1262, 0], ["Zn", "4h", 0.0091, 0.7517, 0.5], ["Ga", "2d", 0, 0.5, 0.5]], "relaxed_in": "r²SCAN", "before_relaxation": {"source": "a calculated one from the Alexandria database", "space_group": "Pbam", "cell": {"a": 5.419, "b": 10.822, "c": 3.785}, "sites": [["Mn", "4g", 0.2358, 0.3798, 0], ["Zn", "2b", 0, 0, 0.5], ["Zn", "4g", 0.2358, 0.13, 0], ["Zn", "4h", 0.013, 0.7525, 0.5], ["Ga", "2d", 0, 0.5, 0.5]]}}, "values": {"formation_energy_eV_per_atom": -0.118, "energy_above_hull_meV_per_atom": 0, "cohesive_energy_eV_per_atom": 2.2, "band_gap_eV": 0.0, "states_at_fermi_level_per_eV_per_atom": 0.26, "unenhanced_sommerfeld_coefficient_mJ_per_K2_per_mol_of_atoms": 0.61, "density_g_per_cm3": 7.51, "volume_Å3_per_atom": 13.99, "magnetic_order": "antiferromagnetic", "kind_of_order_is_decided_in_this_method": true, "net_moment_μB_per_formula_unit": 0.0, "dimensions_of_bonding": 3, "is_polar": false, "nearest_neighbours_Å": {"Mn–Ga": 2.67, "Zn–Zn": 2.67}, "neighbours": {"Mn": "2 Ga at 2.67 Å and 10 Zn at 2.68 to 2.75 Å [cuboctahedron]", "Zn1": "6 Zn at 2.67 Å, 4 Mn at 2.73 Å and 2 Ga at 2.75 Å [cuboctahedron]", "Zn2": "6 Zn (2 at 2.67, 2 at 2.68 and 2 at 2.71 Å), 4 Mn at 2.68 to 2.75 Å and 2 Ga at 2.74 Å [cuboctahedron]", "Zn3": "7 Zn at 2.67 to 2.75 Å, 4 Mn at 2.70 Å and 1 Ga at 2.70 Å [cuboctahedron]", "Ga": "4 Mn at 2.67 Å and 8 Zn (2 at 2.70, 4 at 2.74 and 2 at 2.75 Å) [cuboctahedron]"}, "shortest_distances_of_other_pairs_Å": {"Mn–Mn": 3.76, "Ga–Ga": 3.79}, "lowest_mixture_of_other_formulas": [{"formula": "MnZn3", "space_group": "Pm-3m", "share_of_atoms": 0.5, "formation_energy_eV_per_atom": -0.101, "structure_is_from": "the Materials Project"}, {"formula": "MnZn2Ga", "space_group": "P4/mmm", "share_of_atoms": 0.5, "formation_energy_eV_per_atom": -0.127, "structure_is_from": "Alexandria"}], "energy_above_that_mixture_meV_per_atom": -4}, "notes_on_the_results": {"notes": ["The relaxed crystal is itself among the listed phases, one from Alexandria.", "A non-collinear magnetic order, of which none was calculated, is likely to be lower.", "Against the structure on which the magnetic orders were first compared, the lowest one's relaxation strains the crystal by up to 1.5% and shifts atoms by up to 0.04 Å.", "Its electrons could fill whole bands, but these overlap the next by at least 0.93 eV."]}, "run_times": {"relaxation_and_ground_state": ["The learned potential PET-OMat, first guess at the structure, which DFT may not use (16 atoms): 10 s on 4 vCPUs (AMD EPYC).", "r²SCAN single point (16 atoms, 48 k-points, spin-polarised): 18 s on 4 vCPUs (AMD EPYC).", "r²SCAN single point, 24 runs (spin-polarised): from 6 s (16 atoms, 160 k-points, light settings) to 84 s (32 atoms, 216 k-points) on 16 vCPUs, summing to 10 min.", "r²SCAN relaxation (16 atoms, 180 k-points, spin-polarised, 5 steps): 4 s on one H100 GPU.", "r²SCAN relaxation, 4 runs (spin-polarised): from 48 s (16 atoms, 180 k-points, 5 steps) to 87 s (32 atoms, 80 k-points, 6 steps) on 16 vCPUs, summing to 4.0 min.", "r²SCAN single point with band energies (32 atoms, 210 k-points, bands at 126 k-points, spin-polarised): 2.8 min on 16 vCPUs (Intel Xeon).", "Together these used 4.7 vCPU-hours and 4 s of an H100."]}}